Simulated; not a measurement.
{"formula": "LuPSe4", "space_group": "P-1", "property": "effective masses", "method": {"name": "r²SCAN+rVV10 without spin–orbit coupling or phonons, as the bare bands' conductivity masses, averaged over each edge's carriers at 300 K", "program": "The DFT code and BoltzTraP2 26.3.1", "known_error": "In our tests against HSE06 with spin–orbit coupling, r²SCAN's mean masses were 8% off for the electrons of 12 semiconductors and 13% off for the holes of nine, which were mostly too light."}, "notes": ["A carrier's mass is the harmonic mean over directions.", "The distance to the next band is the least at one k-point, among the states within 0.1 eV of the edge.", "Coordinates of k are in the reciprocal axes of the conventional cell.", "The remaining notes are on the crystal's structure and ground state.", "The gap in r²SCAN+rVV10 is typically 20 to 30% too narrow, by our tests."], "values": {"electron_mass_mₑ": 0.7, "electron_masses_by_direction_mₑ": {"at 13° from [110]": 0.48, "at 20° from [1−10]": 0.57, "at 16° from the normal to the ab plane": 2.2}, "electron_mass_within_layers_mₑ": 0.53, "electron_density_of_states_mass_mₑ": 1.2, "effective_density_of_conduction_states_at_300_K_per_cm3": 3.3e+19, "conduction_bottom_at": "near k = (0.07, 0.01, 0.29)", "distance_to_the_next_conduction_band_eV": 0.66, "hole_mass_mₑ": 1.4, "hole_masses_by_direction_mₑ": {"at 6° from the normal to the ac plane": 0.78, "at 9° from c": 1.6, "at 8° from a": 3.6}, "hole_mass_within_layers_mₑ": 1.3, "hole_density_of_states_mass_mₑ": 2.4, "effective_density_of_valence_states_at_300_K_per_cm3": 9.2e+19, "valence_top_at": "near k = (−0.35, 0.04, 0.13)", "distance_to_the_next_valence_band_eV": 0.07}, "structure": {"cell": {"a": 6.616, "b": 6.841, "c": 7.054, "alpha": 85.11, "beta": 88.11, "gamma": 82.18}, "sites": [["Lu", "2i", 0.2062, 0.2003, 0.0643], ["P", "2i", 0.3079, 0.7656, 0.8016], ["Se", "2i", 0.0806, 0.0333, 0.7375], ["Se", "2i", 0.1127, 0.5314, 0.7671], ["Se", "2i", 0.395, 0.7741, 0.1028], ["Se", "2i", 0.422, 0.2584, 0.3814]], "relaxed_in": "r²SCAN+rVV10", "starting_structure": "a calculated one from the Alexandria database"}, "ground_state": {"method": "r²SCAN+rVV10", "program": "dft", "energy_above_hull_meV_per_atom": 0, "magnetic_order": "none"}, "run_times": {"this_property": ["r²SCAN+rVV10 single point with band energies, 5 runs (12 atoms, 36 k-points): from 11 s (bands at 85 k-points) to 28 s (bands at 320 k-points) on 16 vCPUs, summing to 93 s.", "r²SCAN+rVV10 single point with band energies (12 atoms, 36 k-points, bands at 2 k-points): 14 s on 4 vCPUs (Intel Xeon).", "BoltzTraP2, band interpolation and Boltzmann transport (12 atoms, 5 bands, 595 irreducible k-points): 6 s on 4 vCPUs (AMD EPYC).", "Together these used 26 vCPU-minutes."]}}